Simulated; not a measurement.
{"formula": "La3Pd7As4", "space_group": "C2/m", "property": "Bader charges", "method": {"name": "r²SCAN, with Bader's analysis of the density", "program": "our DFT code", "known_error": "In our tests on over 100 crystals, our DFT code's and VASP's mean charges of an element differed by 0.01 e in the median, and by about 0.3 e at most, in perchlorates, where our DFT code's match a calculation with all the electrons."}, "notes": ["Sites are numbered by element in the order of the structure's list, and are given only where an element's atoms differ by 0.05 e or more.", "A Bader charge is not an oxidation state: in a salt it's usually smaller, and in an alloy it also counts how the atoms share the space.", "Our own script averages the atoms' charges, and gives any maximum of the density on a bond between two like atoms of a non-metal or metalloid to those atoms.", "Electrons between the atoms, as in an electride, count as an atom's unless the density has a maximum there."], "caution": "The crystal's structure or ground state is in some doubt; see the notes after the results.", "structure": {"cell": {"a": 16.199, "b": 4.242, "c": 9.377, "beta": 121.7}, "sites": [["La", "2a", 0, 0, 0], ["La", "4i", 0.3163, 0, 0.3573], ["Pd", "2c", 0, 0, 0.5], ["Pd", "4i", 0.1129, 0, 0.3576], ["Pd", "4i", 0.2995, 0, 0.9613], ["Pd", "4i", 0.5144, 0, 0.7327], ["As", "4i", 0.1176, 0, 0.8185], ["As", "4i", 0.3437, 0, 0.7325]], "relaxed_in": "r²SCAN", "starting_structure": "a calculated one from the Alexandria database"}, "values": {"mean_charges_e": {"La": 1.65, "Pd": -0.36, "As": -0.6}, "charges_of_unlike_sites_e": {"Pd1": -0.38, "Pd2": -0.46, "Pd3": -0.3, "Pd4": -0.32, "As1": -0.41, "As2": -0.79}, "mean_basin_volumes_Å3": {"La": 20.7, "Pd": 18.6, "As": 20.4}}, "ground_state": {"method": "r²SCAN", "program": "our DFT code", "energy_above_hull_meV_per_atom": 18, "magnetic_order": "none"}, "notes_on_the_results": {"notes": ["The remaining notes are on the crystal's structure and ground state.", "The crystal's relaxation moved far from the starting structure."]}, "run_times": {"this_property": ["Our DFT code, r²SCAN single point with Bader charges (14 atoms, 360 k-points): 28 s on 16 vCPUs (AMD EPYC)."]}}